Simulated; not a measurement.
{"formula": "BaSrAg2O4", "space_group": "I4/mmm", "property": "optical response and colour of a metal", "method": {"name": "r²SCAN", "program": "dft", "known_error": "In our tests on 21 metals, its reflectance near 633 nm missed the measured one by 4 percentage points in the median, but by 19 to 28 in copper, TiN and AuAl₂, and in an earlier test by 38 in VN."}, "notes": ["The spectrum is that of independent particles, without local fields or spin–orbit coupling. The free electrons' damping isn't calculated, but taken as 0.1 eV. The transitions between bands are smeared by 0.1 eV, and their lifetimes, which would smooth peaks and dips, are left out.", "r²SCAN puts the filled d bands of Ag too high, so any transitions from them begin too low, in a true metal by some tenths of an eV.", "The lowest plasmon is taken as the first energy at which ε₁ rises through zero with an ε₂ under 2, or under 5 if that zero is sharp. The strongest peak of energy loss can lie far higher."], "caution": "The crystal's structure or ground state is in some doubt; see the notes after the results.", "values": {"unscreened_plasma_energy_of_free_electrons_eV": 4.36, "least_unscreened_plasma_energy_over_polarisations_eV": 0.52, "polarisation_of_plasmon_and_onset": "across c", "lowest_plasmon_eV": 2.37, "interband_onset_eV": 1.78, "width_of_clear_window_above_plasmon_eV": 0.0, "reflectance_percent": {"450 nm": 14, "550 nm": 24, "633 nm": 43, "650 nm": 46}, "permittivity_at_633_nm": {"ε1": 0.01, "ε2": 1.1}, "dip_in_reflectance": {"wavelength_nm": 480, "reflectance_percent": 10}, "interband_ε2": {"0.5 eV": 0.01, "0.75 eV": 0.01, "1 eV": 0.13, "1.25 eV": 0.32, "1.5 eV": 0.55, "2 eV": 0.85, "3 eV": 1.5, "5 eV": 2.1}, "colour_CIELAB": {"L*": 58, "a*": 18, "b*": 26, "C*": 32}, "sunlight_absorbed_by_an_opaque_piece_percent": 54, "daylight_through_a_10_nm_film_percent": 81, "width_of_hyperbolic_range_eV": 1.76, "absorption_of_a_small_sphere_in_water_um2_per_um3": {"400 to 700 nm": 27, "700 to 1350 nm": 14}, "mean_interband_ε2_from_800_to_2500_nm": 0.2}, "structure": {"cell": {"a": 5.997, "c": 7.05}, "sites": [["Ag", "4d", 0, 0.5, 0.25], ["Ba", "2a", 0, 0, 0], ["Sr", "2b", 0, 0, 0.5], ["O", "8f", 0.25, 0.25, 0.25]], "relaxed_in": "r²SCAN", "starting_structure": "a calculated one, made by putting other elements into a structure from the Materials Project or the Crystallography Open Database and relaxing it with the learned potential PET-OMat"}, "ground_state": {"method": "r²SCAN", "program": "dft", "energy_above_hull_meV_per_atom": 17, "magnetic_order": "none"}, "notes_on_the_results": {"notes": ["A reflectance is a flat surface's at normal incidence, and the colour is that of its mirror reflection in daylight. They and ε are means over polarisations. The film is free-standing, and the sunlight is AM1.5G. The sphere is far smaller than the wavelength, and a value for a range is a mean over photon energy. The dip is the lowest clear local minimum from 390 to 750 nm, and its place is only rough.", "The crystal is so anisotropic that the film is calculated from the whole tensor of ε, and not from its mean. The film's value is the daylight that passes through flat grains which are much wider than the wavelength, averaged over all their orientations, for unpolarised light that falls face on. A single crystal 10 nm thick would pass 73 to 90%, depending on its orientation. A film whose grains are far smaller than its thickness would pass 80%, by Bruggeman's effective medium. We haven't tested either model of the grains against a measured film, and grains of a size between them can give a value outside both.", "The free electrons' plasma energy is 4.36 eV (5.3 across c and 0.5 along c). The plasmon is given for light polarised across c, where the crystal conducts best. With the transitions between bands, the lowest plasmon lies at 2.37 eV, where that polarisation's ε₁ rises through zero and ε₂, with the free electrons' part, is 1.5. By axis, the lowest plasmons are: 2.37 eV across c and 0.23 eV along c.", "Up to 8 eV, the mean ε₂ of the transitions between bands has a local peak of 2.7 at 4.4 eV. For light polarised across c, the ε₂ of the transitions between bands first reaches 1 at 1.78 eV. It is over 1 at the plasmon, so no clear window, in which it would stay under 1, opens there.", "At 633 nm, by axis, ε is −2.3 + 1.6i across c and 4.5 + 0.06i along c. Depending on the polarisation, it reflects 58% across c and 13% along c, a contrast of 45 points.", "Between 0.5 and 5 eV, a small sphere of it in water absorbs with its most prominent peak at 1.78 eV, where its cross-section for each volume is 84 μm² per μm³ and ε is −3.6 + 1.5i for the polarisation that absorbs most. The sphere's plasmon needs ε₁ near −3.5 and a small ε₂.", "From 0.3 eV, the lowest energy that is looked at, to 2.06 eV the crystal is hyperbolic: ε₁ is negative for one polarisation and positive for another, and in both larger in size than ε₂. The loss matters least at 1.01 eV, where ε is −23 + 2.9i across c and 4.2 + 0.07i along c. Its upper end is set by the negative ε₁, and just beyond it ε is −1.6 + 1.6i across c.", "The remaining notes are on the crystal's structure and ground state.", "By the formula's charges, there are holes on its Ag or its anions, which r²SCAN may spread too far. So the real crystal may have moments or a gap, as most other salts with such holes do in our calculations."]}, "run_times": {"this_property": ["r²SCAN single point with independent-particle optics (8 atoms, 8×8×8 k-mesh, 91 bands, k·p interpolation between the k-points): 39 s on 4 vCPUs (AMD EPYC)."]}}